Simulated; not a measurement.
{"material": "amorphous SiO₂/largely crystalline HfO₂ with an oxide layer of 75% Dy and 25% Sc", "family": "dipole layers between amorphous silica and largely crystalline hafnia", "design": {"dopant": "Sc", "codopant": "Dy", "share": 75}, "added_cations_1e14_per_cm2": {"Dy": 5.44, "Sc": 1.81}, "method": "Learned potentials made this structure. NEP89 quenched the two films, and PET-MAD relaxed them, and then, with every mass set to 25 u, melted the middle of the stack at 5000 K, held it at 3200 K for 4.5 ps, cooled it to 1400 K in 9 ps and then to 100 K, and relaxed it. r²SCAN in our DFT code at 500 eV (PAW, Γ point, dipole correction) then relaxed it for up to 12 steps, towards 0.12 eV/Å. Atoms tagged 0 stayed where the potentials put them, and those tagged 2 moved as one body. The undoped stacks' and crystalline oxides' values were calculated beforehand in our DFT code, with the same PAW files. A threshold shift is the vacuum step of a blank, which is the same stack with a layer of HfO₂, less this stack's. The learned potential is poor for open 4f shells, so it melted Y in place of Dy, and only the DFT relaxation tells the two apart. There Dy is trivalent, with its 4f electrons held in the core, so their levels are left out of the gap.", "check_against_measurements": "This method missed its check: for six elements, differences between mean shifts were 0.32 V off, where 0.25 was allowed and predicting no change gives 0.44. That supports a large change's direction, and not its size. The other quantities are unchecked. Measured with Dy alone, in other stacks: about −0.25 V from a 1 nm cap, of which an unknown share reached the interface (Van Elshocht et al., Journal of Vacuum Science and Technology B 27, 209, 2009). Measured with Sc alone, in other stacks: −0.05 V for a whole film of its oxide, with fixed charge taken out (Adachi et al., ECS Transactions 11(4), 157, 2007).", "limits": "There is no silicon channel, gate metal or fixed charge, and the layer was put at the interface by hand. The potentials have no explicit long-range electrostatics. PET-MAD's energies favour large dipoles more than r²SCAN's do, so it probably exaggerates differences between layers. The slab's free faces can set its gap. The melt's height is fixed by an assumed volume for each oxide, which the added thickness mostly repeats.", "note": "This is one small glass. Its step scatters from glass to glass by 0.6 to 1.2 V, depending on the layer, so only the mean of many is a prediction. A state's shares are as our DFT code divides it among the atoms, and another division would give other shares.", "caution": "Some of these results are doubtful; see the notes after them.", "zero_of_the_shifts": "The blank only adds HfO₂ to HfO₂, which should shift nothing, yet its vacuum step lies 0.26 ± 0.05 V from that of the stack with no layer, for an unknown cause. So the zero of these shifts is unsure by about that much, and those from the blank were mostly more negative than the measured ones.", "threshold_shift_of_all_cells_V": {"mean": -0.432, "standard_error": 0.078, "cells": 127, "mean_from_the_stack_with_no_layer": -0.169}, "r2SCAN": {"vacuum_step_hafnia_less_silica_eV": -2.034, "slab_gap_eV": 3.883, "highest_filled_state_shares": {"O": 0.94, "Si": 0.04, "Hf": 0.0, "Dy": 0.01, "Sc": 0.0}, "lowest_empty_state_shares": {"O": 0.4, "Si": 0.0, "Hf": 0.6, "Dy": 0.0, "Sc": 0.0}, "threshold_shift_V": 1.058, "largest_force_left_eV_per_angstrom": 0.057, "dopants": {"Dy": {"effective_coordination_number": 5.58, "oxygen_bond_angstrom": 2.27, "share_of_its_oxygens_on_Si": 0.36, "share_of_its_oxygens_on_Hf": 0.64}, "Sc": {"effective_coordination_number": 4.88, "oxygen_bond_angstrom": 2.072, "share_of_its_oxygens_on_Si": 0.09, "share_of_its_oxygens_on_Hf": 0.82}}, "Si_O_Si_bridges": 44, "oxygens_on_one_Si": 8, "O_O_bonds": 0}, "structure_from_the_learned_potentials": {"cell_angstrom": [10.5, 10.5, 29.0], "elements": "O O O O O O Si O Si Si Si O O O O O Si Si Si O O O O O O Si Si Si O O O Si O O O O Si O O O O Si O O O O Si Si O O Si Si O O Si O O O O O Si Si Si Si O O O Si O O O Si O O Hf O O Hf O Hf O O O Hf O Hf O O O O Hf O Hf Hf Hf Hf O O O O O O Hf O O O Hf O Hf O O O O Hf O O Hf Hf O O O Hf O O Hf O Hf O O O Hf Hf O O O Hf Hf O O O O Hf O O Dy O O O Dy O Sc O Dy O O O Dy Dy Dy O Sc O O O", "tags": "10111001101101000101001001100010000101111001000010001111001111100101010121112212222122111221211121121122211112112222121221122112211122122111222111111111111111111111", "positions_angstrom": [[7.696, 2.368, 9.984], [5.072, 6.774, 6.409], [4.517, 6.841, 9.934], [8.079, 4.117, 11.73], [1.533, 8.536, 12.024], [7.881, 7.636, 6.072], [1.552, 8.604, 6.414], [6.166, 8.567, 10.647], [3.193, 5.881, 9.592], [4.148, 9.952, 6.247], [6.235, 0.462, 13.031], [1.825, 9.542, 14.458], [2.979, 3.093, 6.316], [3.594, 2.576, 12.188], [3.766, 5.393, 8.139], [9.77, 1.144, 8.504], [4.413, 2.364, 6.548], [7.582, 9.356, 10.775], [8.202, 1.289, 8.907], [3.193, 4.646, 10.63], [1.189, 4.68, 7.898], [5.832, 3.13, 6.24], [4.668, 0.224, 12.627], [2.469, 7.542, 7.279], [9.342, 5.638, 5.351], [1.713, 8.154, 13.614], [3.53, 1.023, 11.766], [9.357, 4.074, 5.797], [6.7, 7.83, 8.263], [0.802, 9.751, 7.278], [1.609, 6.377, 9.568], [0.252, 5.694, 8.759], [4.373, 0.968, 5.699], [9.897, 6.681, 7.758], [2.63, 5.498, 5.816], [7.194, 6.148, 10.303], [3.447, 0.871, 8.701], [6.735, 1.961, 12.597], [0.688, 10.0, 9.966], [5.609, 3.683, 10.993], [9.293, 6.137, 12.319], [7.42, 2.819, 6.52], [1.883, 1.278, 8.518], [4.315, 4.996, 12.97], [0.444, 3.66, 5.709], [4.423, 2.023, 8.136], [1.805, 4.212, 6.441], [0.62, 0.262, 8.517], [8.804, 8.392, 10.999], [3.784, 10.035, 7.839], [9.432, 7.019, 6.218], [6.34, 7.835, 6.686], [7.314, 10.005, 12.282], [9.697, 5.182, 9.867], [6.108, 7.247, 9.729], [3.124, 7.269, 13.71], [8.34, 2.939, 5.111], [7.462, 1.465, 7.453], [0.418, 7.302, 14.067], [3.87, 0.676, 10.233], [4.193, 3.995, 11.709], [8.556, 5.522, 11.017], [3.382, 5.65, 14.159], [3.541, 6.37, 6.864], [8.438, 3.956, 7.195], [7.717, 10.396, 9.558], [2.795, 9.296, 5.542], [7.026, 2.984, 11.33], [5.598, 9.187, 6.122], [2.004, 0.612, 12.031], [0.24, 7.899, 5.675], [0.905, 9.974, 11.576], [7.888, 3.194, 21.87], [0.898, 2.851, 18.773], [2.887, 6.696, 19.753], [3.777, 3.1, 17.96], [7.887, 10.195, 21.871], [4.049, 1.44, 22.368], [0.847, 0.018, 19.056], [1.383, 6.689, 23.463], [7.931, 1.442, 23.828], [10.415, 6.691, 22.069], [10.414, 3.191, 22.071], [7.805, 3.044, 19.767], [2.678, 4.94, 23.839], [1.384, 3.189, 23.463], [3.952, 8.546, 20.191], [6.58, 8.404, 19.664], [6.339, 10.325, 18.06], [7.931, 4.941, 23.826], [6.638, 3.188, 23.457], [9.088, 8.496, 20.258], [9.301, 4.94, 22.355], [10.24, 1.368, 17.972], [2.662, 3.358, 19.595], [7.657, 10.172, 19.734], [0.237, 1.439, 23.884], [8.843, 4.93, 20.112], [6.175, 3.518, 18.777], [5.491, 1.438, 23.889], [8.891, 3.122, 18.01], [1.666, 5.286, 19.061], [1.384, 10.188, 23.464], [0.237, 4.941, 23.885], [2.637, 6.693, 21.882], [6.509, 1.374, 19.955], [7.857, 6.458, 16.329], [6.815, 6.157, 18.178], [5.32, 1.69, 18.267], [10.414, 10.189, 22.072], [7.476, 7.133, 14.47], [3.526, 1.495, 20.182], [5.162, 10.189, 22.076], [6.638, 6.688, 23.457], [2.678, 1.443, 23.84], [5.49, 8.438, 23.888], [5.093, 8.622, 18.016], [9.301, 1.44, 22.356], [9.067, 1.392, 20.112], [2.636, 3.194, 21.88], [7.888, 6.693, 21.87], [7.874, 6.848, 19.703], [9.549, 2.995, 14.419], [2.679, 8.442, 23.837], [4.05, 8.439, 22.366], [1.456, 8.18, 19.844], [10.488, 8.632, 18.556], [5.491, 4.939, 23.888], [7.93, 8.441, 23.825], [9.271, 6.96, 18.142], [2.633, 10.106, 19.819], [7.485, 10.397, 16.239], [0.236, 8.438, 23.885], [5.162, 3.189, 22.076], [4.133, 6.817, 18.198], [6.638, 10.188, 23.458], [9.302, 8.439, 22.355], [1.21, 8.402, 17.09], [8.94, 10.04, 18.09], [6.264, 10.388, 14.553], [5.162, 6.688, 22.074], [4.049, 4.939, 22.367], [2.636, 10.195, 21.881], [3.866, 4.922, 20.285], [10.386, 5.034, 14.01], [6.869, 4.768, 16.018], [1.025, 0.892, 16.477], [8.912, 9.641, 15.015], [10.325, 0.8, 14.569], [9.494, 5.196, 16.097], [2.35, 9.77, 16.37], [6.667, 8.298, 16.601], [10.264, 4.847, 18.214], [10.16, 10.289, 12.55], [4.172, 8.824, 16.194], [4.402, 5.91, 15.394], [5.09, 4.944, 17.367], [5.365, 7.984, 14.682], [9.033, 8.26, 13.184], [3.743, 10.328, 18.145], [8.195, 3.213, 15.949], [6.427, 1.849, 16.59], [2.009, 4.866, 14.323], [8.944, 1.326, 16.293]]}, "structure_after_r2SCAN": {"cell_angstrom": [10.5, 10.5, 29.0], "elements": "O O O O O O Si O Si Si Si O O O O O Si Si Si O O O O O O Si Si Si O O O Si O O O O Si O O O O Si O O O O Si Si O O Si Si O O Si O O O O O Si Si Si Si O O O Si O O O Si O O Hf O O Hf O Hf O O O Hf O Hf O O O O Hf O Hf Hf Hf Hf O O O O O O Hf O O O Hf O Hf O O O O Hf O O Hf Hf O O O Hf O O Hf O Hf O O O Hf Hf O O O Hf Hf O O O O Hf O O Dy O O O Dy O Sc O Dy O O O Dy Dy Dy O Sc O O O", "tags": "10111001101101000101001001100010000101111001000010001111001111100101010121112212222122111221211121121122211112112222121221122112211122122111222111111111111111111111", "positions_angstrom": [[7.801, 2.432, 9.959], [5.072, 6.774, 6.409], [4.529, 6.856, 9.92], [8.095, 4.221, 11.737], [1.785, 8.691, 11.919], [7.881, 7.636, 6.072], [1.552, 8.604, 6.414], [6.158, 8.594, 10.649], [3.198, 5.906, 9.586], [4.148, 9.952, 6.247], [6.322, 0.585, 12.984], [2.075, 9.731, 14.312], [2.979, 3.093, 6.316], [3.737, 2.666, 12.2], [3.766, 5.393, 8.139], [9.77, 1.144, 8.504], [4.413, 2.364, 6.548], [7.574, 9.38, 10.761], [8.202, 1.289, 8.907], [3.21, 4.687, 10.647], [1.189, 4.68, 7.898], [5.832, 3.13, 6.24], [4.748, 0.314, 12.618], [2.469, 7.542, 7.279], [9.342, 5.638, 5.351], [1.965, 8.325, 13.508], [3.613, 1.121, 11.755], [9.357, 4.074, 5.797], [6.7, 7.83, 8.263], [0.802, 9.751, 7.278], [1.609, 6.381, 9.564], [0.252, 5.694, 8.759], [4.373, 0.968, 5.699], [9.897, 6.681, 7.758], [2.63, 5.498, 5.816], [7.231, 6.215, 10.324], [3.447, 0.871, 8.701], [6.811, 2.06, 12.518], [0.74, 10.001, 9.939], [5.668, 3.733, 10.86], [9.428, 6.225, 12.27], [7.42, 2.819, 6.52], [1.883, 1.278, 8.518], [4.533, 5.124, 12.87], [0.444, 3.66, 5.709], [4.423, 2.023, 8.136], [1.805, 4.212, 6.441], [0.62, 0.262, 8.517], [8.821, 8.447, 10.938], [3.784, 10.035, 7.839], [9.432, 7.019, 6.218], [6.34, 7.835, 6.686], [7.344, 10.055, 12.256], [9.7, 5.186, 9.858], [6.116, 7.27, 9.733], [3.381, 7.453, 13.595], [8.34, 2.939, 5.111], [7.462, 1.465, 7.453], [0.661, 7.48, 13.939], [3.91, 0.712, 10.229], [4.304, 4.078, 11.66], [8.608, 5.605, 11.022], [3.662, 5.848, 14.065], [3.541, 6.37, 6.864], [8.438, 3.956, 7.195], [7.656, 10.431, 9.554], [2.795, 9.296, 5.542], [7.093, 3.082, 11.259], [5.598, 9.187, 6.122], [2.053, 0.801, 11.983], [0.24, 7.899, 5.675], [1.043, 10.083, 11.518], [8.233, 3.512, 21.678], [1.23, 3.152, 18.564], [3.207, 6.996, 19.561], [4.096, 3.401, 17.791], [8.232, 10.513, 21.679], [4.394, 1.758, 22.176], [1.158, 0.318, 18.872], [1.729, 7.007, 23.271], [8.276, 1.76, 23.636], [10.761, 7.009, 21.877], [10.76, 3.509, 21.879], [8.153, 3.344, 19.578], [3.023, 5.258, 23.647], [1.729, 3.507, 23.271], [4.286, 8.867, 19.988], [6.927, 8.692, 19.496], [6.622, 10.617, 17.933], [8.276, 5.26, 23.634], [6.983, 3.507, 23.265], [9.436, 8.801, 20.077], [9.646, 5.258, 22.163], [10.561, 1.664, 17.782], [2.983, 3.67, 19.408], [7.984, 10.462, 19.56], [0.583, 1.758, 23.691], [9.214, 5.229, 19.923], [6.508, 3.801, 18.613], [5.837, 1.757, 23.696], [9.22, 3.416, 17.815], [1.997, 5.579, 18.881], [1.729, 10.507, 23.271], [0.582, 5.259, 23.693], [2.983, 7.011, 21.689], [6.866, 1.679, 19.791], [8.135, 6.706, 16.186], [7.141, 6.41, 18.048], [5.638, 1.99, 18.122], [10.759, 10.507, 21.88], [7.674, 7.363, 14.351], [3.882, 1.805, 19.995], [5.507, 10.508, 21.884], [6.983, 7.006, 23.264], [3.024, 1.761, 23.648], [5.836, 8.756, 23.696], [5.383, 8.922, 17.875], [9.646, 1.758, 22.164], [9.415, 1.7, 19.923], [2.981, 3.512, 21.688], [8.234, 7.012, 21.678], [8.219, 7.144, 19.521], [9.835, 3.197, 14.258], [3.024, 8.76, 23.645], [4.396, 8.757, 22.174], [1.791, 8.494, 19.658], [10.811, 8.932, 18.373], [5.836, 5.257, 23.696], [8.275, 8.759, 23.633], [9.591, 7.255, 17.95], [2.946, 10.421, 19.628], [7.763, 10.644, 16.111], [0.582, 8.756, 23.693], [5.507, 3.508, 21.884], [4.461, 7.101, 18.029], [6.983, 10.506, 23.266], [9.647, 8.758, 22.163], [1.522, 8.666, 16.913], [9.246, 10.319, 17.914], [6.425, 10.607, 14.52], [5.508, 7.007, 21.882], [4.394, 5.257, 22.175], [2.981, 10.514, 21.689], [4.208, 5.233, 20.093], [10.681, 5.206, 13.878], [7.161, 5.018, 15.894], [1.313, 1.162, 16.28], [9.136, 9.861, 14.883], [10.57, 1.012, 14.407], [9.774, 5.449, 15.907], [2.653, 10.049, 16.192], [6.938, 8.551, 16.479], [10.594, 5.141, 18.005], [10.282, 10.35, 12.469], [4.437, 9.064, 16.068], [4.717, 6.15, 15.256], [5.398, 5.222, 17.236], [5.61, 8.222, 14.545], [9.236, 8.386, 13.093], [4.025, 10.642, 17.953], [8.468, 3.455, 15.776], [6.736, 2.127, 16.438], [2.296, 5.075, 14.307], [9.229, 1.574, 16.131]]}, "notes_on_the_results": {"known_limit": "Where our DFT code holds a lanthanide's 4f shell in the core, it uses pslibrary's PAW files with an added f projector. That projector was set by agreement with VASP, so a repeat in VASP isn't wholly independent. "}, "run_times": ["melt and quench of 2 cells with the learned potential PET-MAD, 64 runs (164 atoms): 2,870 to 5,125 s each on 4 vCPUs (AMD EPYC).", "r²SCAN relaxation in our DFT code, 128 runs (164 atoms): 122 to 1,159 s each on 16 vCPUs (AMD EPYC, Intel Xeon).", "HSE06 single point in our DFT code, 4 runs (164 atoms): 461 to 818 s each on 16 vCPUs (AMD EPYC, Intel Xeon)."]}